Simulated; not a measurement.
{"formula": "C10H14N8O4S2", "space_group": "P2_1/c", "property": "point defect", "of": {"defect": "N vacancy", "site_is_one_of": [["N", "4e", 0.0445, 0.1614, 0.5999], ["N", "4e", 0.1339, 0.5847, 0.9023], ["N", "4e", 0.151, 0.6839, 0.0765], ["N", "4e", 0.2246, 0.7201, 0.1957]]}, "method": {"name": "DD-RSH-CAM supercell at one k-point, with the atoms held where r²SCAN+rVV10 left them after a search in PBEsol, and corrected for its size", "program": "VASP 6.6.1, with our DFT code for the band gap and the permittivities, and pydefect 0.10.1 for the correction", "known_error": "Seven anion vacancies' levels were 0.2 eV from measured ones on average."}, "notes": ["Charges from +3 to −1 were calculated, in a supercell of 152 atoms whose images lie 12.1 Å apart. There, at one mean-value k-point, away from Γ, VASP relaxed 16 defect structures with PBEsol, and then, with r²SCAN+rVV10, the best at each charge that the defect held. A relaxation stops, often at its first step in the second functional, once it is predicted to gain under 4 meV more in the first or 8 meV in the second, and that gain is counted. One that runs out of steps may have up to 50 meV left. The size correction (after Kumagai and Oba) uses a static permittivity of 3.3 to 4.2 by axis. Of the four sites that N has, only three were calculated.", "In our tests on nine oxides of Zn, Cd or main-group metals, DD-RSH-CAM's gap was always wider than the measured one, by 0.7 eV on average. So this gap may be too wide, and levels may lie nearer one edge or both than is given.", "The remaining notes are on the crystal's structure and ground state.", "In a crystal of molecules, the gap in r²SCAN+rVV10 was typically 35 to 45% narrower than by G₀W₀ in our tests."], "caution": "Some of these results are doubtful; see the notes after them.", "structure": {"cell": {"a": 6.108, "b": 11.164, "c": 10.744, "beta": 93.08}, "sites": [["C", "4e", 0.0303, 0.2206, 0.4942], ["C", "4e", 0.2488, 0.5987, 0.0081], ["C", "4e", 0.3207, 0.0551, 0.1563], ["C", "4e", 0.3888, 0.1596, 0.0785], ["C", "4e", 0.4537, 0.5379, 0.0511], ["H", "4e", 0.0957, 0.7135, 0.2518], ["H", "4e", 0.1479, 0.0076, 0.2939], ["H", "4e", 0.2748, 0.6925, 0.6913], ["H", "4e", 0.3835, 0.2433, 0.1304], ["H", "4e", 0.4209, 0.0169, 0.6326], ["H", "4e", 0.429, 0.1065, 0.4163], ["H", "4e", 0.4495, 0.6417, 0.4546], ["O", "4e", 0.1641, 0.0787, 0.2316], ["O", "4e", 0.4067, 0.5434, 0.6483], ["N", "4e", 0.0445, 0.1614, 0.5999], ["N", "4e", 0.1339, 0.5847, 0.9023], ["N", "4e", 0.151, 0.6839, 0.0765], ["N", "4e", 0.2246, 0.7201, 0.1957], ["S", "4e", 0.2074, 0.1726, 0.9388]], "relaxed_in": "r²SCAN+rVV10", "starting_structure": "a measured one from the Crystallography Open Database"}, "values": {"host_band_gap_eV": 7.02, "stable_charges": [1, 0, -1], "further_charges_may_be_stable": true, "transition_levels": [{"charges": "+1/0", "above_valence_band_eV": 2.76, "below_conduction_band_eV": 4.26}, {"charges": "0/-1", "above_valence_band_eV": 3.68, "below_conduction_band_eV": 3.33}]}, "ground_state": {"method": "r²SCAN+rVV10", "program": "our DFT code", "energy_above_hull_meV_per_atom": 243, "magnetic_order": "none"}, "notes_on_the_results": {"notes": ["VASP then ran DD-RSH-CAM on three of the defect's structures and on the perfect cell, with the atoms held. Those are the states that were stable in r²SCAN or might become so, and the hybrid hasn't tested any other charge. The valence-band top is the perfect cell's highest level, moved by r²SCAN's step from its k-point to the true top, and the gap of 7.0 eV is DD-RSH-CAM's by our DFT code. DD-RSH-CAM's share of exact exchange falls from 100% at short range to 36% at long range, which is the inverse of the crystal's electronic permittivity, and is half way between at 0.4 Å.", "As the Fermi level rises through the gap, the defect's charge seems to go from +1 to 0, then −1. (+1/0) lies 2.76 eV above the valence-band top and 4.26 eV below the conduction-band bottom. (0/−1) lies 3.68 eV above the valence-band top and 3.33 eV below the conduction-band bottom.", "Counting from the valence-band top, the study from r²SCAN+rVV10's energies, in HSE06's gap of 5.0 eV, has (+1/0) at 1.52 eV; (0/−1) at 2.63 eV. That puts (+1/0) 3.47 eV and (0/−1) 2.36 eV below HSE06's conduction-band bottom.", "At a charge of +1, its nearest C (at first 1.31 Å away) moves about 0.05 Å outwards, and its nearest N (at first 1.38 Å away) moves about 0.45 Å inwards. At a charge of 0, with one unpaired electron and 68% of the atoms' spin on two C, its nearest C (at first 1.31 Å away) moves about 0.25 Å inwards, and its nearest N (at first 1.38 Å away) moves about 0.35 Å inwards. At a charge of −1, its nearest C (at first 1.31 Å away) moves about 0.3 Å inwards, and its nearest N (at first 1.38 Å away) moves about 0.3 Å inwards.", "At a charge of 0, DD-RSH-CAM leaves a force of 1.5 eV/Å, net of any in the perfect cell, on an atom, so that state might gain up to some tenths of an eV by relaxing.", "It didn't settle on every site, so a lower one may have been missed.", "The study in r²SCAN has these doubts, which the hybrid hasn't tested. A separate search, for the crystal's doping limits, found this defect lower, with a formation energy at the valence-band top of 5.10 eV at a charge of −1, though perhaps on another site. So a stable charge or a level may be missing or wrong here.", "The remaining notes are on the crystal's structure and ground state.", "Its volume ends 6% smaller than in the measured structure from which it began. The calculation leaves out thermal and zero-point expansion."]}, "run_times": {"this_property": ["Our DFT code, r²SCAN DFPT permittivity and Born charges with their ground state (76 atoms, 16 k-points, further k-points of its own for the field's response): 68 s on 16 vCPUs (Intel Xeon).", "Our DFT code, RPA@r²SCAN dielectric matrix at one q-point with its ground state (76 atoms, 2 k-points, 3,052 empty bands, 100 eV screening cutoff): 2.9 min on 16 vCPUs (AMD EPYC).", "Our DFT code, DD-RSH-CAM single point (76 atoms, 12 k-points): 3.4 min on 32 vCPUs (Intel Xeon).", "Our DFT code, DD-RSH-CAM's screened stand-in single point with band energies (76 atoms, 12 k-points, bands at 2 k-points): 4.9 min on 32 vCPUs (Intel Xeon).", "Our DFT code, r²SCAN single point, 2 runs (76 atoms): 15 s (16 k-points) and 33 s (54 k-points) on 16 vCPUs (Intel Xeon).", "Our DFT code, r²SCAN single point with band energies, 4 runs (76 atoms): from 27 s (16 k-points, bands at 26 k-points) to 85 s (16 k-points, bands at 64 k-points) on 16 vCPUs (Intel Xeon), summing to 3.3 min.", "Our DFT code, HSE06 single point with band energies (76 atoms, 12 k-points, bands at 2 k-points): 3.6 min on 32 vCPUs (Intel Xeon).", "Our DFT code, r²SCAN DFPT Γ-point phonons, permittivity and Born charges with their ground state (76 atoms, 16 k-points, further k-points of its own for the field's response): 3.4 min on 16 vCPUs (AMD EPYC).", "pydefect, finite-size charge corrections, 18 runs: 2 to 3 s each on 4 vCPUs, summing to 48 s.", "Its runs, timed or not, include those on the perfect crystal, and the semilocal search for the defect's structures."]}}